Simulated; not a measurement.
{"film": "MoSi2", "face": "tetragonal MoSi₂(112)", "precursor": "MoF5", "co_reactants": ["SiH3CH3"], "about": "A calculated cycle of thermal atomic layer deposition (ALD), in growth on one face of the film itself, so it says nothing of nucleation on another material. Its values are calculated, and use a measurement only where they say so. The precursor and the process may never have been tried, and volatility wasn't calculated. * marks an adsorbed species, (g) a gas and (s) a solid. Formulas show which atoms are joined, and no multiple bonds.", "caveat": "In rev-vdW-DF2's tests of this slab with Cl, CO and an adatom, a finer k-mesh than the energies' moved an energy of adsorption by up to 0.02 eV (1.8%), a wider cell (where the site was the same) by 0.03 eV (2.3%), and more held layers by 0.09 eV (7.4%), where the percentages are of those energies' mean size. Its outer atoms shift off their symmetric places, in patterns that lie within 0.02 eV a cell of one another. The film is taken to be this form of the crystal, though it may grow in another, or be amorphous.", "series": ["Thermal ALD on tetragonal MoSi₂(112) with SiH3CH3, in which the metal's precursor changes", "Thermal ALD on tetragonal MoSi₂(112) from MoF5, in which the co-reactant changes", "Thermal ALD from MoF5 and SiH3CH3, in which the film or its face changes"], "conditions": "MoF5 at 10 Pa for 2 s, then SiH3CH3 at 100 Pa for 10 s, each followed by 5 s in vacuum. Single MoF5 units are in equilibrium with larger molecules, which are taken to land as such units with no barrier.", "method": {"slab": "The slab was cut from the crystal at rev-vdW-DF2's lattice (a = 3.215, c = 7.867 Å), and is 8.3 Å thick, with its lowest 57% of atoms held and Si outermost. In rev-vdW-DF2 it had the lowest surface energy of 19 endings of 9 low-index faces that aren't polar, each in its smallest cell, at chemical potentials midway between those of the film's equilibria with its two neighbouring solids.", "dft": "Plane-wave PAW DFT in our DFT code. Each adsorbed fragment and each step was calculated alone on a slab about 11 to 14 Å wide. Learned potentials proposed poses and paths, and rev-vdW-DF2 gave the structures and the adsorbates' harmonic vibrations. r²SCAN+rVV10, optB88-vdW and RPBE are single points on those. optB88-vdW is close kin to rev-vdW-DF2, so their agreement shows little. RPBE has no dispersion, and can leave a molecule unbound on those structures, which acts as a false barrier to its landing, so its kinetics means little for bulky precursors.", "network": "The steps were listed by rule: the loss of each ligand, the scissions of small fragments, chosen transfers of H and of ligands, and the ways to volatile products. A step outside that list may be faster. A metal complex or silane that any of our cycles doses is taken only in the pose in which it lands, even where a step makes it on the face. Some have a form that is lower by 0.2 to about 2 eV, so such a step can be far too slow. No step here joins C* to C2*, which can matter. ", "rates": "Harmonic transition-state theory, on the adsorbates' own modes less a saddle's lowest, with those under 50 cm⁻¹ raised to that, and ideal gases with their full entropy. There's no tunnelling, and equivalent paths count once. Diffusion and a molecule's landing in its adsorbed state are assumed to have no barrier. An atom joins or leaves a solid, with no barrier, as a bare adatom. On a flat face a lone one usually lies well above the solid, so the last ligand may leave more easily at a real step or island. A metal atom can also do so with one of the face's O, as at a kink, and in a further run with one halogen. Either can give etching, which may or may not be real. Where DFT's layers of a compound film's own elements, or of Al or Zn, gather into islands, atoms also pass straight between those and the solids, which can speed etching as well as growth, though a step's values are a lone adatom's. Other atoms first have to leave theirs.", "simulation": "Our own mean-field rate equations, with 15 sites a nm² and nothing fitted to measurements, ran from the clean face for up to 100 cycles. Residues can go on building up for thousands, so even a growth that isn't marked as still changing may later fall, or stop. By-products never return, one with a metal, Si or B but no C or H leaves no faster than its vapour pressure in that functional allows (where it isn't also a reactant, and the calculated solids and 100 Pa of O2 can make it up; RPBE's is often many powers of ten above the others', and can give false etching), and the face keeps its structure. In a cycle, residues stay on top and block the face, and a solid that their chemical potentials favour is only noted. The precursor was also run by itself, on the steps that all its cycles on this face share, and once more with its metal's carbides, nitrides, oxides and phosphides free to grow and one atomic layer of the film within reach. Any carbon of its own can also become graphite, with no barrier, in a third such run, and in no other. In those three its own O, and its N except on a nitride, are crowded as its other fragments are. No other solid has a surface of its own, so the model can miss the growth of an oxide that ends a real window. The cycles ended sooner only where they repeated exactly, or were very slow to integrate. Any others are marked as still changing if their deposit varied by over 5% plus 0.005 atoms a nm² in the last 30, unless they swing. A swing's mean can depend on the time steps. The metal and each calculated compound of the film's two elements can grow, with no barrier to nucleation or to mixing, though a bare metal atom reaches a compound only through its pure solid, and one atomic layer of the earlier film can react in each cycle, or in the whole of a reactant's run by itself. Many windows rest on that depth. Si or B that nothing takes up stays adsorbed, so its dose limits itself by assumption. Bare foreign adatoms that are under 1e-20 a site name no solid, unless the face also holds islands of them, or bare carbon chains.", "crowding": "A fragment's binding weakens as in DFT's layers of it, or of one with the same two or more atoms other than H, and steeply beyond the densest, which a small cell can make too sharp for a large ligand. Any other, and NH3, is raised by the layer's spreading pressure times its van der Waals footprint, and if it's volatile by at most its binding. Any attraction in DFT's layers is left out, unless single atoms gather into islands. A gas with a calculated vapour pressure counts as volatile above 1e-4 Pa, a sharp switch that can itself start or stop the growth. Only this cycle's own layers lend their curves, so another cycle on this face may crowd the same fragment differently. A molecule that may lie on top of the layer takes almost no room, so one that evaporates slowly can pile up past a layer. A metal complex's saddle is raised as its reactants are, and any other by the mean of its two sides. There are no hydrogen bonds between unlike species, so NH3 and H2O are hindered too much. In 5678 of our rev-vdW-DF2 calculations of a fragment or a saddle in a layer of another, made after this rule was chosen, the mean rise was 0.52 eV, and 0.80 eV by this rule, whose mean error was 0.50 eV (77% of the rises' mean size). 40% of those layers were of O, CO, Cl or F, and 75% on pure metals. A full layer can jam, since a step's products need their whole size in it, which can give a false lack of growth. Growth can be very sensitive to those sizes: making one residue 7% smaller cut one cycle's a hundredfold, and giving fragments that differ only in H their own sizes, in place of one, moved some onsets by over 200 K, in several functionals alike. The model also assumes that H crowds only H, that bare metal atoms crowd only each other, that a co-reactant's own O, N, halogen, Si, B, Al or Zn species crowd only each other (but for O beside a halide or oxide precursor), and that all the rest crowd each other. In DFT's layers those groups do crowd each other. The assumption stands in for a real layer's defects and for reactions on top of it, so the groups' amounts can add up to more than a real face holds. One further run has a single group."}, "checks_against_measurements": ["This model missed our pass mark against published processes (70% of each outcome right, and temperatures within 50 K, better than guessing their median and 75% in order). So did an earlier version, whose cases guided its changes. It ran at its own doses, on flat faces, and is fitted to no case, but wasn't built blind to any. Growth counted, self-limited or not, at any temperature that the paper tried, unless one foreign solid stayed favoured. The figures are rev-vdW-DF2's. Its new cases are too few for a pass. Of 6 processes that grew the metal, it grew it in 3, but all of those are just old cases with one more dose. In 6 that grew an oxide or a nitride, it grew no metal, but nothing else either. For 7 precursors, its temperatures of decomposition were a mean 219 K from the published ones (42% of the absolute temperature; +162 K with its sign), or 120 K (23%; +40 K) if their carbon can become graphite, against 85 K for guessing their median. Many of the published ones are only upper bounds, and one is disputed. On the old cases, which are no test of the changes, it grew the metal in 19 of the 24 that did (RPBE in 4, and rev-vdW-DF2 in 2 if every adsorbate crowds every other), and wrongly in 3 of the 11 that didn't. It was off by 78 K (16%; +58 K) in 18 lowest reported temperatures of growth, against 47 K for guessing, and by 267 K (50%; +255 K) in 8 of decomposition, or 126 K (24%; +37 K) with graphite, against 86 K. Temperatures outside 50 to 650 °C count as those ends, and without graphite 9 of the 15 precursors didn't decompose below 650 °C. Most of the processes that grew the metal burn the ligands of Ru, Rh or Ir, and none confirms the model's growth from a chloride, or of a silicide or an aluminide.", "Against the tabulated enthalpies of 26 whole reactions of 12 precursors (halides, carbonyls and RuO₄), for each molecule of precursor, the mean absolute error was 1.57 eV (47% of the mean size) in rev-vdW-DF2, 1.59 (47%) in r²SCAN+rVV10, 1.94 (57%) in optB88-vdW and 1.76 (52%) in RPBE. Every one was too far uphill in every method, so the methods' spread doesn't show this error. VASP repeated three of them in all but RPBE, and was a further 0.05 to 0.36 eV uphill (2% to 13% of the error). In rev-vdW-DF2, 93 differences between them of over 0.3 eV (5.1 on average) were 15% off, and 95% had the right sign. So rev-vdW-DF2 missed our pass mark (0.5 eV and 15%). For 3 that burn two precursors' ligands, the mean absolute error was 5.53 eV (8.9% of the mean size) in rev-vdW-DF2, 4.46 (7.1%) in r²SCAN+rVV10, 5.67 (9.1%) in optB88-vdW and 4.88 (7.8%) in RPBE. So rev-vdW-DF2 missed our pass mark (the same).", "Against 15 barriers of small molecules on Ru, Rh, Ir and NiAl, derived from measurements (three are those of functionals that match molecular beams, one of them RPBE), the mean absolute error was 0.41 eV (46% of the mean size) in rev-vdW-DF2, 0.50 (55%) in r²SCAN+rVV10, 0.35 (39%) in optB88-vdW and 0.16 (18%) in RPBE. On average rev-vdW-DF2 put the 7 from the gas 0.56 eV (77%) too low, the 5 splittings on the surface 0.29 eV (31%) too low and the 3 recombinations 0.28 eV (22%) too high. In rev-vdW-DF2, 29 differences between them of over 0.2 eV (0.87 on average) were 58% off, and 86% had the right sign. So rev-vdW-DF2 missed our pass mark (0.2 eV and 25%, with differences under 50% off and 85% right in sign). RPBE met it. Trends between faces are barely tested. No measured case had a halogen, a precursor or a large ligand, or was on Mo or a silicide.", "Against 9 binding energies of H, O and small molecules on Ru, Rh and Ir, derived from measurements, the mean absolute error was 0.33 eV (29% of the mean size) in rev-vdW-DF2, 0.49 (43%) in r²SCAN+rVV10, 0.33 (29%) in optB88-vdW and 0.29 (25%) in RPBE. In rev-vdW-DF2, all of them were too strong. RPBE's error is mostly that of NH₃ and two alkanes, which it binds too weakly or not at all. In rev-vdW-DF2, 7 differences between them of over 0.2 eV (0.61 on average) were 25% off, and 100% had the right sign. So rev-vdW-DF2 missed our pass mark (0.2 eV and 25%, with differences under 50% off and 85% right in sign). Trends between faces are barely tested. No measured case had a halogen, a precursor or a large ligand, or was on Mo or a compound."], "this_network": {"fragments": 50, "steps": {"with a saddle": 67, "with no saddle on their lowest proposed path": 4, "with an estimated top": 4, "dropped, since a fragment of theirs falls apart by itself": 1}, "layers": 12}, "how_steps_are_given": "Each functional's list is the reaction energy and the barrier (electronic, in eV), and log10 of the rate constant per second at 200, 300 and 400 °C. All are for the bare face, and count from reactants that lie apart, so crowding changes them. A rate is the constant times each reactant's coverage, and a landing's is for one site at its dose's pressure. The bonds and the prefactor are rev-vdW-DF2's, and the prefactor goes with the electronic barrier at 300 °C. The lists of fastest steps rank only scissions, chosen transfers and desorption, and not additions or most other reverse steps, which may be faster.", "cycle": {"simulation": "rev-vdW-DF2's at 50 °C", "outcome": "unlimited growth, off the film's composition", "its last cycle's balance for each Mo atom, to two figures, without traces but with side reactions, which an endless supply of gas can make huge": "1.1 [MoF5]2(g) + 3.7 MoF5(g) → Mo(s) + 5 MoF6(g)", "doubt": "For its gases to leave at 50 °C, the model's crowding has to weaken their binding: MoF6's by at least 1.4 eV. On a real face they may stay, or react in another way.", "route": "One closed route along that cycle's net flows, for one unit of Mo. Others run beside it, so its net reaction needn't be the balance. On balance this route takes up no SiH3CH3.", "net": {"reaction": "3 [MoF5]2(g) → Mo(s) + 5 MoF6(g)", "electronic energy, and free energy at 200, 300 and 400 °C with each gas at 1 bar, in eV": {"rev-vdW-DF2": [-0.24, -1.09, -1.23, -1.37], "r²SCAN+rVV10": [1.46, 0.62, 0.47, 0.33], "optB88-vdW": [0.3, -0.54, -0.69, -0.83], "RPBE": [-0.28, -1.12, -1.27, -1.41]}, "agreement": "The functionals disagree on the sign at 300 °C, where they differ by up to 1.74 eV, or 190% of its mean size.", "by_other_methods": {"about": "Enthalpy at 298 K, partly from measurement. The gases and the solid's free atoms are in each method, in Gaussians, with rev-vdW-DF2's vibrations. The atoms condense by their elements' measured enthalpies of sublimation (CRC Handbook, 2000), and a compound forms from its elements in rev-vdW-DF2. It has no spin–orbit coupling, whose lowering of a heavy atom would put deposition further downhill. No rate or simulation uses it. Against the tabulated enthalpies of 12 reductions of gaseous halides and oxides by H₂, the mean absolute error was 0.46 eV (20% of the mean size) in ωB97M-V, 0.55 (23%) in ωB97M(2) and 0.35 (15%) in CCSD(T). So ωB97M-V missed our pass mark (0.5 eV and 15%). On the 26 reactions by which the slabs' methods were checked, the mean absolute error was 0.72 eV (21% of the mean size) in ωB97M-V, 0.85 (25%) in ωB97M(2) and 0.32 (9.4%) in CCSD(T). On the 3 that burn ligands, the mean absolute error was 1.68 eV (2.7% of the mean size) in ωB97M-V, 1.68 (2.7%) in ωB97M(2) and 0.32 (2.1%) in CCSD(T) (on the 1 that gave a value). No scored case had Rh or Ir.", "enthalpy_at_25_°C_eV": {"CCSD(T)": 2.92, "ωB97M-V": 3.06, "ωB97M(2)": 2.49}}}, "doses": [{"dose": "MoF5", "sum": "3 [MoF5]2(g) → Mo(s) + 5 MoF6(g)", "steps": [{"step": "[MoF5]2(g) → 2 MoF5*", "times": "3", "rev-vdW-DF2": [-4.43, 0.0, 0.2, -1.7, -3.0], "r²SCAN+rVV10": [-5.47, 0.0, 2.9, 0.8, -0.9], "optB88-vdW": [-4.58, 0.0, 1.1, -0.9, -2.3], "RPBE": [-3.0, 0.0, -6.3, -7.0, -7.5]}, {"step": "MoF5* → MoF4* + F*", "note": "In DFT further bonds parted beyond its top.", "rev-vdW-DF2": [-0.96, 0.16, 10.9, 11.2, 11.4], "r²SCAN+rVV10": [-0.97, 0.27, 9.8, 10.3, 10.6], "optB88-vdW": [-0.94, 0.16, 10.9, 11.2, 11.4], "RPBE": [-1.08, 0.19, 10.5, 10.9, 11.1], "bonds_at_the_saddle": "Mo–F 2.96 Å", "log10_prefactor": 12.6}, {"step": "MoF4* → MoF3* + F*", "rev-vdW-DF2": [-1.14, 0.09, 11.4, 11.6, 11.7], "r²SCAN+rVV10": [-0.86, 0.23, 9.9, 10.3, 10.6], "optB88-vdW": [-1.03, 0.1, 11.3, 11.5, 11.6], "RPBE": [-1.03, 0.24, 9.8, 10.3, 10.6], "bonds_at_the_saddle": "Mo–F 2.27 Å", "log10_prefactor": 12.3}, {"step": "MoF3* → MoF2* + F*", "note": "In DFT further bonds parted beyond its top.", "rev-vdW-DF2": [-0.35, 0.06, 12.3, 12.5, 12.5], "r²SCAN+rVV10": [-0.31, 0.1, 12.0, 12.1, 12.3], "optB88-vdW": [-0.5, 0.04, 12.5, 12.6, 12.7], "RPBE": [-0.39, 0.02, 12.8, 12.8, 12.8], "bonds_at_the_saddle": "Mo–F 2.65 Å", "log10_prefactor": 13.0}, {"step": "MoF2* → MoF* + F*", "note": "Its lowest proposed path had no saddle. Any further barrier is the height of a pose on that path over the lowest one.", "rev-vdW-DF2": [-2.16, 0.0, 13.0, 13.1, 13.1], "r²SCAN+rVV10": [-2.35, 0.0, 13.0, 13.1, 13.1], "optB88-vdW": [-2.0, 0.0, 13.0, 13.1, 13.1], "RPBE": [-2.42, 0.0, 13.0, 13.1, 13.1], "log10_prefactor": 13.1}, {"step": "MoF* → Mo* + F*", "rev-vdW-DF2": [0.08, 0.64, 5.5, 6.7, 7.5], "r²SCAN+rVV10": [0.02, 0.63, 5.7, 6.8, 7.6], "optB88-vdW": [0.08, 0.65, 5.4, 6.6, 7.4], "RPBE": [0.11, 0.72, 4.7, 6.0, 6.9], "bonds_at_the_saddle": "Mo–F 2.05 Å", "log10_prefactor": 12.3}, {"step": "MoF5* + F* → MoF6*", "times": "5", "rev-vdW-DF2": [1.19, -2.5, 0.3, 2.4], "r²SCAN+rVV10": [1.44, 1.87, -6.2, -2.7, -0.2], "optB88-vdW": [1.14, 1.49, -2.1, 0.6, 2.6], "RPBE": [0.88, 1.28, 0.1, 2.5, 4.2], "bonds_at_the_saddle": "Mo–F 3.31 Å", "log10_prefactor": 13.8}, {"step": "MoF6* → MoF6(g)", "times": "5", "rev-vdW-DF2": [2.46, 2.46, -10.7, -6.3, -3.2], "r²SCAN+rVV10": [3.16, 3.16, -18.1, -12.4, -8.4], "optB88-vdW": [2.69, 2.69, -13.1, -8.3, -4.9], "RPBE": [1.92, 1.92, -4.9, -1.5, 0.8], "log10_prefactor": 15.3}, {"step": "Mo* → Mo(s)", "reaction_energy_eV": {"rev-vdW-DF2": -0.7, "r²SCAN+rVV10": -0.64, "optB88-vdW": -0.71, "RPBE": -0.48}}]}]}, "competing_reactions": {"fastest_steps_of_each_reactant_and_ligand": {"MoF5*": [{"step": "MoF5* → MoF4* + F*", "values": "as above"}, {"step": "MoF5* + Si* → MoF4* + SiF*", "note": "In DFT further bonds parted beyond its top.", "rev-vdW-DF2": [-0.33, 7.4, 8.5, 9.2], "r²SCAN+rVV10": [-0.37, 0.97, 3.0, 4.8, 6.1], "optB88-vdW": [-0.29, 0.57, 7.3, 8.3, 9.1], "RPBE": [-0.42, 0.65, 6.4, 7.6, 8.5], "bonds_at_the_saddle": "Mo–F 2.06 Å, F–Si 2.10 Å", "log10_prefactor": 13.3}, {"step": "MoF5* + SiH3* → MoF4* + SiH3F*", "note": "Its lowest proposed path had no saddle. Any further barrier is the height of a pose on that path over the lowest one. In DFT further bonds parted beyond its top.", "rev-vdW-DF2": [0.16, 0.47, 6.8, 7.6, 8.2], "r²SCAN+rVV10": [0.3, 0.84, 2.8, 4.3, 5.4], "optB88-vdW": [0.18, 0.62, 5.1, 6.3, 7.0], "RPBE": [0.08, 0.67, 4.6, 5.8, 6.7], "log10_prefactor": 11.7}, {"step": "MoF5* → MoF5(g)", "rev-vdW-DF2": [2.75, 2.75, -10.2, -5.3, -1.9], "r²SCAN+rVV10": [3.41, 3.41, -17.3, -11.1, -6.8], "optB88-vdW": [2.87, 2.87, -11.5, -6.4, -2.8], "RPBE": [1.73, 1.73, 0.6, 3.7, 5.8], "log10_prefactor": 18.9}], "SiH3CH3*": [{"step": "SiH3CH3* → SiH3CH3(g)", "rev-vdW-DF2": [0.32, 0.32, 11.8, 12.2, 12.4], "r²SCAN+rVV10": [0.32, 0.32, 11.8, 12.2, 12.4], "optB88-vdW": [0.38, 0.38, 11.1, 11.6, 12.0], "RPBE": [-0.14, 0.0, 13.0, 13.1, 13.1], "log10_prefactor": 15.0}, {"step": "SiH3CH3* → SiH2CH3* + H*", "rev-vdW-DF2": [-1.07, 0.37, 8.4, 8.9, 9.3], "r²SCAN+rVV10": [-1.24, 0.36, 8.4, 9.0, 9.3], "optB88-vdW": [-1.06, 0.45, 7.5, 8.2, 8.7], "RPBE": [-1.1, 0.51, 6.9, 7.7, 8.3], "bonds_at_the_saddle": "Si–H 1.69 Å", "log10_prefactor": 12.2}, {"step": "SiH3CH3* → SiH3* + CH3*", "rev-vdW-DF2": [-1.09, 1.24, -1.8, 0.4, 2.0], "r²SCAN+rVV10": [-1.25, 1.25, -1.9, 0.4, 2.0], "optB88-vdW": [-1.08, 1.35, -2.9, -0.5, 1.2], "RPBE": [-1.08, 1.48, -4.3, -1.6, 0.3], "bonds_at_the_saddle": "C–Si 2.22 Å", "log10_prefactor": 11.4}]}, "the_precursor_alone": {"about": "One dose and purge of the precursor on the clean face at 400 °C, in rev-vdW-DF2's simulation.", "gases_given_off_less_taken_up_per_nm2": {"MoF5(g)": -7600, "MoF6(g)": 3900, "MoF4(g)": 3600, "SiF4(g)": 7.9, "MoF3(g)": 0.17}, "left_on_each_nm2": {"F*": 13}, "one_of_its_routes": "MoF5(g) → 1/2 MoF6(g) + 1/2 MoF4(g)", "steps": [{"step": "MoF5(g) → MoF5*", "rev-vdW-DF2": [-2.75, 0.0, 3.8, 3.7, 3.7], "r²SCAN+rVV10": [-3.41, 0.0, 3.6, 3.7, 3.7], "optB88-vdW": [-2.87, 0.0, 3.8, 3.7, 3.7], "RPBE": [-1.73, 0.0, 3.8, 3.7, 3.7]}, {"step": "MoF5* → MoF4* + F*", "times": "1/2", "values": "as above"}, {"step": "MoF5* + F* → MoF6*", "times": "1/2", "values": "as above"}, {"step": "MoF6* → MoF6(g)", "times": "1/2", "values": "as above"}, {"step": "MoF4* → MoF4(g)", "times": "1/2", "rev-vdW-DF2": [2.98, 2.98, -12.3, -7.0, -3.2], "r²SCAN+rVV10": [3.36, 3.36, -16.3, -10.3, -6.1], "optB88-vdW": [3.02, 3.02, -12.7, -7.3, -3.5], "RPBE": [1.91, 1.91, -0.9, 2.4, 4.8], "log10_prefactor": 19.2}]}, "by_thermodynamics": {"about": "Each reactant's most favourable overall reaction by itself or with the film, whatever its rate, among the calculated solids and this network's gases, by rev-vdW-DF2's free energy at 300 °C.", "MoF5": {"reaction": "1.321 MoSi2(s) + MoF5(g) → 0.4643 Mo5Si3(s) + 5/4 SiF4(g)", "electronic energy, and free energy at 200, 300 and 400 °C with each gas at 1 bar, in eV": {"rev-vdW-DF2": [-5.12, -5.05, -5.04, -5.03], "r²SCAN+rVV10": [-5.42, -5.34, -5.33, -5.32], "optB88-vdW": [-5.24, -5.17, -5.16, -5.15], "RPBE": [-4.7, -4.63, -4.62, -4.61]}, "agreement": "The functionals agree on the sign at 300 °C, where they differ by up to 0.71 eV, or 14% of its mean size."}, "SiH3CH3": {"reaction": "SiH3CH3(g) → SiC(s) + 3 H2(g)", "electronic energy, and free energy at 200, 300 and 400 °C with each gas at 1 bar, in eV": {"rev-vdW-DF2": [-0.01, -1.2, -1.38, -1.57], "r²SCAN+rVV10": [0.08, -1.11, -1.29, -1.48], "optB88-vdW": [0.03, -1.17, -1.35], "RPBE": [0.6, -0.59, -0.77, -0.96]}}}, "decomposition_in_the_gas": {"method": "Single points in Gaussian bases in our DFT code, on PBE0-D3(BJ) structures, for the single steps that a search with the learned potential OrbMol-v2 found likeliest. Saddles have transition-state theory's rates, and bonds that break without one a ceiling, from rejoining at every collision. The rates are for 10 Pa of the vapour in 100 Pa of N2, and are forward ones alone, so less is lost where the products rejoin. Surfaces, chains and routes of several steps aren't counted, and can be far faster. Against 5 measured rates of silanes' and aluminium alkyls' eliminations at high pressure, the rates were off by a mean factor of 18.1 in ωB97M-V, 19.8 in PBE0-D3(BJ) and 86.0 in r²SCAN-D4. As free-energy barriers, in ωB97M-V, 8 differences between them of over 0.2 eV (0.68 on average) were 29% off, and 100% had the right sign. So ωB97M-V missed our pass mark (tenfold, with differences under 50% off and 85% right in sign). No transition metal's rate was checked, nor the slowing at low pressure. These rates aren't in the simulation.", "MoF5": {"fastest_at_400_°C": "MoF5 → MoF4 + F", "log10 of a ceiling on the calculated channels' forward rate per second at 200, 300 and 400 °C": {"ωB97M-V": [-25.5, -18.1, -12.9], "PBE0-D3(BJ)": [-25.1, -17.8, -12.7], "r²SCAN-D4": [-29.7, -21.5, -15.8], "ωB97M(2)": [-26.7, -18.9, -13.6], "CCSD(T)": [-25.3, -17.9, -12.8]}, "notes_on_the_results": {"doubts": ["The splitting of Mo2F10 or Mo3F15 isn't counted as decomposition. In ωB97M-V, 0.483% of the formula units in 10 Pa are single MoF5 at 100 °C, and 100% at 400 °C. The total lacks their reactions with each other, and the oligomers' own channels."]}}, "SiH3CH3": {"fastest_at_400_°C": "SiH3CH3 → SiHCH3 + H2", "doubts": ["This molecule is one of the check's. At 915 °C and high pressure, ωB97M-V's rate for single molecules is 1.8 times too slow."], "log10 of the calculated channels' forward rate per second at 200, 300 and 400 °C": {"ωB97M-V": [-14.1, -9.2, -5.7], "PBE0-D3(BJ)": [-12.9, -8.2, -4.9], "r²SCAN-D4": [-12.6, -7.9, -4.7], "ωB97M(2)": [-15.1, -10.0, -6.4], "CCSD(T)": [-14.6, -9.5, -6.0]}}}}, "simulated_growth": {"about": "Simulated every 25 °C. Growth is the metal's atoms a nm² in the last cycle, and counts from 0.15. It's unlimited, as in chemical vapour deposition, if it's over 30 or if a dose of the precursor by itself still deposits over a quarter as much after 200 to 1,900 s of it, on the shared steps, which lack any traps or routes that this cycle's add. That deposit may then still be changing, by tenfold or more. What one reactant deposits otherwise is named at about that share, and etching is a net loss of the metal. Such rates assume an endless supply of gas. Self-limited growth needn't be saturated, since the cycle may clear the residues that stop a reactant by itself. A window is where growth is self-limited, the metal's share of the deposit is within 9 at.% of the film's, the precursor doesn't go on depositing with its residues, and no foreign solid is named. One is named only if it's favoured at the end of every dose (in unlimited growth, of the precursor's), among the elements and the incomplete set of compounds, nearly all binary, that were calculated. The face also has to hold over one atom a nm² of each of its foreign elements, even if only in whole ligands, so a solid may be favoured within a window too. Of several, the one that gains most for each of its atoms is named, though another may be more stable. All four functionals put every checked deposition from a halide, a carbonyl or RuO4 too far uphill, by about half of its enthalpy's mean size, so a lack of growth, or etching, may be false even where they agree.", "doubt": "Any metal from the precursor by itself grows at this compound face's rates, though it would soon cover the face, so such growth may be false. MoF3 or MoF4 leaves as fast as its vapour pressure in the model allows at 100 to 175 and 325 °C in rev-vdW-DF2; 200 to 275 °C in r²SCAN+rVV10; 150 to 275 °C in optB88-vdW. That rate is an upper bound, and the pressure can be several powers of ten off, so any etching, onset or end of growth there is unsure. Growth counts as self-limited at 525 to 650 °C in rev-vdW-DF2; 275 to 650 °C in r²SCAN+rVV10; 325 to 650 °C in optB88-vdW, though it's unlimited at a lower temperature. Only thresholds tell the two apart, so it may still rise in step with the dose. Up to 400 °C the film is etched as MoF4 in only some functionals (400 °C in RPBE), so that may be their error. Near or below the simulated amounts of CHC*, F* and Si*, DFT's layers rebuild the face or react, so their saturation is unsure, and a real face may go on reacting.", "rev-vdW-DF2": {"°C": [100, 150, 200, 250, 300, 350, 400], "Mo in a cycle": [2100, 3100, 2000, 1200, 610, 260, 51], "Si in a cycle": [0, 0, 0, 1.1, 15, 170, 100], "Mo from the precursor alone": [2100, 3100, 2000, 1200, 660, 260, 58]}, "r²SCAN+rVV10": {"outcomes": {"50 to 100 °C": "no growth of MoSi2", "125 to 250 °C": "unlimited growth, off the film's composition", "275 to 300 °C": "self-limited growth, off the film's composition", "325 to 650 °C": "self-limited growth; a dose converts or removes nearly all of the main solid within reach, so the amounts may depend on that assumed depth"}, "°C": [100, 150, 200, 250, 300, 350, 400], "Mo in a cycle": [0.074, 1.8, 11, 15, 3.2, 4.0, 4.0], "Si in a cycle": [0, 0, 0, 0, 2.0, 7.9, 8.1], "Mo from the precursor alone": [0.072, 1.7, 11, 13, 0, 0, 0], "at_100_°C_where_the_cycles_give_no_growth": {"left_on_each_nm2": {"F*": 17, "H*": 9.8, "SiF2CH3*": 3.8, "SiF3*": 0.35}, "most_limiting_step": "MoF6* → MoF6(g), in the dose and purge of MoF5. Its barrier on the bare face is 3.16 eV. Made ten times faster both ways, it raises the growth a few cycles later from 0.074 to 0.55, the most of 9 tried that pile up no residue. Over the last 20 of 200 more cycles the mean growth is 0.55 with that haste, and 0.074 without."}}, "optB88-vdW": {"outcomes": {"50 to 150 °C": "unlimited growth, off the film's composition", "175 to 200 °C": "unlimited growth, off the film's composition, with solid C favoured", "225 to 275 °C": "unlimited growth, off the film's composition", "300 °C": "unlimited growth, off the film's composition; a dose converts or removes nearly all of the main solid within reach, so the amounts may depend on that assumed depth", "325 to 650 °C": "self-limited growth; a dose converts or removes nearly all of the main solid within reach, so the amounts may depend on that assumed depth"}, "°C": [100, 150, 200, 250, 300, 350, 400], "Mo in a cycle": [160, 760, 640, 310, 5.1, 6.4, 8.9], "Si in a cycle": [0, 0, 0, 0, 4.3, 13, 18], "Mo from the precursor alone": [160, 760, 640, 310, 2.2, 0.59, 0.44]}, "RPBE": {"outcomes": {"50 to 375 °C": "no growth of MoSi2", "400 to 500 °C": "etching", "525 to 650 °C": "etching; a dose converts or removes nearly all of the main solid within reach, so the amounts may depend on that assumed depth"}, "°C": [100, 150, 200, 250, 300, 350, 400], "Mo in a cycle": [0, 0, 0, 0, 0, -0.029, -0.27], "Si in a cycle": [0, -0.023, -0.026, -0.0062, 0, -0.058], "Mo from the precursor alone": [0, 0, 0, 0, 0, -0.01, "etches all within reach"], "still_changing_in_the_last_cycle": "150 and 250 °C", "where_the_film_loses_almost_only_Si,_which_can't_last": "125 and 200 to 225 °C", "at_375_°C_where_the_cycles_give_no_growth": {"left_on_each_nm2": {"F*": 7.2, "H*": 0.33, "MoF*": 0.29}}}, "rev-vdW-DF2, if every adsorbate crowds every other": {"50 to 575 °C": "unlimited growth, off the film's composition", "600 to 625 °C": "self-limited growth; a dose converts or removes nearly all of the main solid within reach, so the amounts may depend on that assumed depth", "650 °C": "etching; a dose converts or removes nearly all of the main solid within reach, so the amounts may depend on that assumed depth"}, "rev-vdW-DF2, if a metal atom can join or leave the film with one halogen, as at a kink": {"50 to 125 °C": "unlimited growth, off the film's composition", "150 to 175 °C": "unlimited growth, off the film's composition, with solid C favoured", "200 to 350 °C": "unlimited growth, off the film's composition", "375 °C": "unlimited growth", "400 °C": "unlimited growth, with solid C favoured", "425 to 450 °C": "unlimited growth, with solid C favoured; a dose converts or removes nearly all of the main solid within reach, so the amounts may depend on that assumed depth", "475 to 500 °C": "unlimited growth; a dose converts or removes nearly all of the main solid within reach, so the amounts may depend on that assumed depth", "525 to 650 °C": "self-limited growth; a dose converts or removes nearly all of the main solid within reach, so the amounts may depend on that assumed depth"}}, "one_simulated_cycle": {"about": "Cycle 100 of rev-vdW-DF2's simulation at 50 °C, on each nm². Only the largest amounts are given.", "doses": [{"dose": "MoF5", "gases_given_off_less_taken_up": {"MoF6(g)": 160, "MoF5(g)": -120, "[MoF5]2(g)": -36, "[MoF5]3(g)": -0.33}, "left_after_its_purge": {"F*": 12, "H*": 9.8, "SiF2CH3*": 3.9, "SiH2CH3*": 0.17}, "change_in_solids": {"Mo(s)": 32}}, {"dose": "SiH3CH3", "gases_given_off_less_taken_up": {"H2(g)": 0.0061}, "left_after_its_purge": {"F*": 12, "H*": 9.8, "SiF2CH3*": 4.0, "SiH2CH3*": 0.16}, "change_in_solids": {}}], "atoms_still_piling_up_in_each_cycle": {"F": 0.019}}, "simulated_window_up_to_400_°C": {"rev-vdW-DF2": "none", "r²SCAN+rVV10": "325 to 400 °C", "optB88-vdW": "325 to 400 °C", "RPBE": "none", "agreement": "The functionals disagree on whether there is one.", "rev-vdW-DF2, if every adsorbate crowds every other": "none", "rev-vdW-DF2, if a metal atom can join or leave the film with one halogen, as at a kink": "none", "self-limited growth, without the window's other conditions": {"rev-vdW-DF2": "none", "r²SCAN+rVV10": "275 to 400 °C", "optB88-vdW": "325 to 400 °C", "RPBE": "none"}}}